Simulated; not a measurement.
{"formula": "Sc6CS5", "space_group": "C2/m", "property": "Bader charges", "method": {"name": "r²SCAN, with Bader's analysis of the density", "program": "our DFT code", "known_error": "In our tests on over 100 crystals, our DFT code's and VASP's mean charges of an element differed by 0.01 e in the median, and by about 0.3 e at most, in perchlorates, where our DFT code's match a calculation with all the electrons."}, "notes": ["Sites are numbered by element in the order of the structure's list, and are given only where an element's atoms differ by 0.05 e or more.", "A Bader charge is not an oxidation state: in a salt it's usually smaller, and in an alloy it also counts how the atoms share the space.", "Our own script averages the atoms' charges, and gives any maximum of the density on a bond between two like atoms of a non-metal or metalloid to those atoms.", "Electrons between the atoms, as in an electride, count as an atom's unless the density has a maximum there."], "values": {"mean_charges_e": {"Sc": 1.67, "C": -2.36, "S": -1.53}, "charges_of_unlike_sites_e": {"S1": -1.5, "S2": -1.57, "S3": -1.5}, "mean_basin_volumes_Å3": {"Sc": 10.5, "C": 18.9, "S": 24.4}}, "structure": {"cell": {"a": 6.299, "b": 10.903, "c": 6.297, "beta": 109.45}, "sites": [["Sc", "4i", 0.2239, 0, 0.7721], ["Sc", "8j", 0.2254, 0.1501, 0.2264], ["C", "2a", 0, 0, 0], ["S", "2d", 0, 0.5, 0.5], ["S", "4g", 0, 0.3337, 0], ["S", "4h", 0, 0.1717, 0.5]], "relaxed_in": "r²SCAN", "starting_structure": "a calculated one from the Alexandria database"}, "ground_state": {"method": "r²SCAN", "program": "our DFT code", "energy_above_hull_meV_per_atom": 0, "magnetic_order": "none"}, "run_times": {"this_property": ["Our DFT code, r²SCAN single point with Bader charges (12 atoms, 8×8×8 k-mesh): 16 s on 16 vCPUs (AMD EPYC)."]}}